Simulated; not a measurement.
{"formula": "Na3Ac2USe6", "space_group": "C2/m", "property": "effective masses", "method": {"name": "r²SCAN+rVV10 without spin–orbit coupling or phonons, as the bare bands' conductivity masses, averaged over each edge's carriers at 300 K", "program": "The DFT code and BoltzTraP2 26.3.1", "known_error": "We have no test on magnets or on f bands, whose masses depend strongly on the functional."}, "notes": ["A carrier's mass is the harmonic mean over directions.", "The distance to the next band is the least at one k-point, among the states within 0.1 eV of the edge.", "A density-of-states mass is that of one band with both spins which would hold as many carriers.", "The moments are held in their order, which a real crystal may have lost at 300 K. Another order, even of nearly the same energy, can halve or double a heavy mass.", "Values are capped at 50 mₑ. A heavier mass is only rough, and the interpolation's noise can make it far too light.", "In reality an actinide's 5f bands are much changed by spin–orbit coupling and by correlation, which are left out, so the figures for any edge that is made of them are only a rough guide.", "Coordinates of k are in the reciprocal axes of the conventional cell.", "The remaining notes are on the crystal's structure and ground state.", "A partly filled 5f shell has several states in r²SCAN, and a calculation can end in one that is up to 0.1 eV per atom above the lowest, with another gap and another ranking of the magnetic orders.", "The ground state's moments on uranium are the spins alone, without the orbital moments that spin–orbit coupling brings. The real moments on uranium, and their order, may be quite different, or they may vanish.", "r²SCAN puts the filled 5f levels of uranium too high and the empty ones too low, so the real gap may be much wider than r²SCAN's.", "The ground state's two gaps alone don't show whether spin–orbit coupling has inverted the bands.", "With spin–orbit coupling a gap in r²SCAN+rVV10 is usually too narrow, unless the bands are inverted, so it needn't be nearer the real one than the gap without.", "r²SCAN+rVV10 can choose the wrong magnetic order, or give one to a crystal that really has none."], "caution": "Some of these results are doubtful; see the notes after them.", "values": {"electron_mass_mₑ": 0.47, "electron_masses_by_direction_mₑ": {"along b": 0.32, "at 8° from the normal to the ab plane": 0.52, "at 8° from a": 0.72}, "electron_density_of_states_mass_mₑ": 0.54, "effective_density_of_conduction_states_at_300_K_per_cm3": 9.9e+18, "conduction_bottom_at": "zone-boundary point k = (1, 0, 0)", "distance_to_the_next_conduction_band_of_its_spin_eV": 0.49, "distance_to_the_conduction_bottom_of_the_other_spin_eV": 0.21, "hole_mass_mₑ": 1.0, "hole_masses_by_direction_mₑ": {"along b": 0.34, "at 20° from the normal to the ab plane": 42, "at 20° from a": "over 50"}, "hole_density_of_states_mass_mₑ": 2.7, "effective_density_of_valence_states_at_300_K_per_cm3": 1.1e+20, "valence_top_at": "zone-boundary point k = (1, 0, −0.5)", "distance_to_the_next_valence_band_of_its_spin_eV": 0.12, "distance_to_the_valence_top_of_the_other_spin_eV": 2.23}, "structure": {"cell": {"a": 18.753, "b": 4.399, "c": 8.573, "beta": 100.8}, "sites": [["Na", "2a", 0, 0, 0], ["Na", "4i", 0.3345, 0, 0.6689], ["Ac", "4i", 0.3347, 0, 0.172], ["U", "2c", 0, 0, 0.5], ["Se", "4i", 0.1615, 0, 0.5743], ["Se", "4i", 0.166, 0, 0.0827], ["Se", "4i", 0.4986, 0, 0.7353]], "relaxed_in": "r²SCAN+rVV10", "starting_structure": "a calculated one from the Alexandria database"}, "ground_state": {"method": "r²SCAN+rVV10", "program": "dft", "energy_above_hull_meV_per_atom": 10, "magnetic_order": "ferromagnetic", "kind_of_order_is_decided_in_this_method": false}, "notes_on_the_results": {"notes": ["Holes, whose edge lies at the zone-boundary point k = (1, 0, −0.5): 0.34 mₑ along b, 42.4 at 20° from the normal to the ab plane and 91 at 20° from a, with a harmonic mean of 1.01. Their density-of-states mass, that of one band with both spins which would hold as many carriers as all their valleys do, is 2.75 mₑ. At the edge's own wavevector, the next band of its spin lies 0.20 eV lower. Among the states within 0.1 eV of the edge, that vertical distance falls to about 0.12 eV. The other spin's edge lies about 2.23 eV lower.", "The gap of these bands, 0.30 eV, is well under HSE06's, 1.08, so their edges may be other states than the real ones, or have other shapes.", "The remaining notes are on the crystal's structure and ground state.", "The magnetic order is undecided, since the lowest states are too close to rank with confidence."]}, "run_times": {"this_property": ["r²SCAN+rVV10 single point with band energies, 7 runs (12 atoms, 144 k-points, spin-polarised): from 2.5 min (bands at 320 k-points) to 5.3 min (bands at 253 k-points) on 16 vCPUs, summing to 24 min.", "BoltzTraP2, band interpolation and Boltzmann transport (12 atoms, 6 bands, 785 irreducible k-points): 28 s on 4 vCPUs (AMD EPYC).", "Together these used 6.5 vCPU-hours."]}}